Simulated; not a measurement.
{"material": "amorphous Si₀.₉Nb₀.₁O₂.₀₅ on GaN", "family": "amorphous insulators on GaN and silicon carbide", "design": {"channel": "GaN", "host": "Si", "guest": "Nb", "share": 0.1, "nitrogen": 0}, "what": "one periodic stack of amorphous Si₀.₉Nb₀.₁O₂.₀₅ and GaN(0001), with two interfaces", "formula": "Ga120Nb4H18N120O89Si35", "method": "Quenched from the melt with the learned potential PET-MAD, and partly relaxed in r²SCAN with the channel's inner planes held. The barriers use this stack's line-up, HSE06 edges for the channel, and dielectric-dependent PBE0 edges for the vibrating glass. The channel is two mirrored halves, whose backs are capped with hydrogen and face each other across a gap.", "check_against_measurements": {"summary": "Barriers for holes were compared with 18 photoemission values from three groups, mostly of simple oxides on GaN. A change of insulator within one group's values was 0.63 eV off, against 1.03 eV for predicting no change, but among the metal oxides alone it was hardly better than predicting no change. Barriers for electrons failed the same check (1.6 eV off, no better than no change), and oxynitrides, the interface's own dipole and the other properties are unchecked.", "properties": {"barrier for holes": {"bar": "missed, with an error in a change of 0.63 eV, where 0.5 was allowed and predicting no change gives 1.03", "least_change_taken_as_resolved": "0.65 eV"}}, "failed": {"barrier for electrons": "an error in a change of 1.63 eV, against a bar of 0.50 and 1.60 for predicting no change"}}, "known_limit": "Against 12 measured cases on GaN and SiC, ten of this method's conduction edges were within about 0.8 eV, as often high as low. MgO's was about 3 eV too low, and that of an oxide of Al and Ti 1.5 eV too high. So a change in the barrier for electrons between insulators was no better than predicting none.", "caveats": ["By our own rule, a cell is partly crystallised if its cations' strongest Bragg peak is over half a perfect crystal's. Glassy ones have 0.15 to 0.4 of it, and some lie between.", "The hybrid's gaps of these glasses can miss those of real films by about 2 eV either way. Silica's is 9.9 eV against a measured 8.9 (Afanas'ev and Stesmans, 2000), and MgO's barriers on GaN are 2.3 eV for holes and 0.1 for electrons, against a measured 1.2 and 2.8 (Supardan and colleagues, 2019)."], "against_photoemission": "This very pair wasn't compared. In the check's SiO₂ on GaN, the barrier for holes is within 0.1 eV of the median of 2 series of measurements (whose values span 1.2 eV). This design may miss by another amount.", "quench_ps": 13.8, "partly_crystallised": false, "strongest_bragg_peak_of_the_cations": 0.257, "barriers_ev": {"electrons": 3.023, "holes": 2.435}, "r2scan_gap_at_one_k_point_ev": 2.326, "largest_force_left_ev_angstrom": 0.138, "structure_from_learned_potential": {"lattice_angstrom": [[9.567, 5.524, 0.0], [-9.567, 5.524, 0.0], [0.0, 0.0, 46.861]], "sites_fractional": [["Ga", 0.0028, 0.5011, 0.5967], ["Ga", 0.1761, 0.8299, 0.5999], ["Ga", 0.0047, 0.0043, 0.5984], ["Ga", 0.1694, 0.3345, 0.5965], ["Ga", 0.3356, 0.6645, 0.5982], ["Ga", 0.3507, 0.1685, 0.6014], ["Ga", 0.5068, 0.5032, 0.5994], ["Ga", 0.6785, 0.8344, 0.5966], ["Ga", 0.5014, 0.9996, 0.5929], ["Ga", 0.6779, 0.3373, 0.6002], ["Ga", 0.8331, 0.6646, 0.5995], ["Ga", 0.8309, 0.1653, 0.6002], ["N", 0.1726, 0.6677, 0.5833], ["N", 0.3353, 0.9998, 0.5842], ["N", 0.1782, 0.1679, 0.5876], ["N", 0.3378, 0.4972, 0.5843], ["N", 0.506, 0.8331, 0.5863], ["N", 0.5092, 0.3353, 0.5862], ["N", 0.67, 0.6661, 0.5834], ["N", 0.8429, 0.0065, 0.5835], ["N", 0.6678, 0.1654, 0.5845], ["N", 0.8388, 0.5023, 0.5839], ["N", 0.0069, 0.8358, 0.5882], ["N", 0.9986, 0.3281, 0.5849], ["Ga", 0.1672, 0.667, 0.5428], ["Ga", 0.3321, 0.0001, 0.5428], ["Ga", 0.1688, 0.1667, 0.544], ["Ga", 0.3347, 0.4997, 0.5431], ["Ga", 0.5005, 0.832, 0.543], ["Ga", 0.5017, 0.3338, 0.5443], ["Ga", 0.667, 0.6657, 0.5429], ["Ga", 0.8349, 0.0017, 0.5428], ["Ga", 0.6684, 0.1683, 0.5429], ["Ga", 0.8336, 0.5002, 0.5432], ["Ga", 0.0005, 0.8328, 0.5445], ["Ga", 0.9989, 0.3322, 0.5433], ["N", 0.0, 0.5, 0.5297], ["N", 0.1667, 0.8333, 0.5297], ["N", 0.0, 0.0, 0.5297], ["N", 0.1667, 0.3333, 0.5297], ["N", 0.3333, 0.6667, 0.5297], ["N", 0.3333, 0.1667, 0.5297], ["N", 0.5, 0.5, 0.5297], ["N", 0.6667, 0.8333, 0.5297], ["N", 0.5, 0.0, 0.5297], ["N", 0.6667, 0.3333, 0.5297], ["N", 0.8333, 0.6667, 0.5297], ["N", 0.8333, 0.1667, 0.5297], ["Ga", 0.0, 0.5, 0.4879], ["Ga", 0.1667, 0.8333, 0.4879], ["Ga", 0.0, 0.0, 0.4879], ["Ga", 0.1667, 0.3333, 0.4879], ["Ga", 0.3333, 0.6667, 0.4879], ["Ga", 0.3333, 0.1667, 0.4879], ["Ga", 0.5, 0.5, 0.4879], ["Ga", 0.6667, 0.8333, 0.4879], ["Ga", 0.5, 0.0, 0.4879], ["Ga", 0.6667, 0.3333, 0.4879], ["Ga", 0.8333, 0.6667, 0.4879], ["Ga", 0.8333, 0.1667, 0.4879], ["N", 0.1667, 0.6667, 0.4742], ["N", 0.3333, 1.0, 0.4742], ["N", 0.1667, 0.1667, 0.4742], ["N", 0.3333, 0.5, 0.4742], ["N", 0.5, 0.8333, 0.4742], ["N", 0.5, 0.3333, 0.4742], ["N", 0.6667, 0.6667, 0.4742], ["N", 0.8333, 1.0, 0.4742], ["N", 0.6667, 0.1667, 0.4742], ["N", 0.8333, 0.5, 0.4742], ["N", 0.0, 0.8333, 0.4742], ["N", 1.0, 0.3333, 0.4742], ["Ga", 0.1667, 0.6667, 0.4325], ["Ga", 0.3333, 1.0, 0.4325], ["Ga", 0.1667, 0.1667, 0.4325], ["Ga", 0.3333, 0.5, 0.4325], ["Ga", 0.5, 0.8333, 0.4325], ["Ga", 0.5, 0.3333, 0.4325], ["Ga", 0.6667, 0.6667, 0.4325], ["Ga", 0.8333, 1.0, 0.4325], ["Ga", 0.6667, 0.1667, 0.4325], ["Ga", 0.8333, 0.5, 0.4325], ["Ga", 0.0, 0.8333, 0.4325], ["Ga", 1.0, 0.3333, 0.4325], ["N", 0.0, 0.5, 0.4188], ["N", 0.1667, 0.8333, 0.4188], ["N", 0.0, 0.0, 0.4188], ["N", 0.1667, 0.3333, 0.4188], ["N", 0.3333, 0.6667, 0.4188], ["N", 0.3333, 0.1667, 0.4188], ["N", 0.5, 0.5, 0.4188], ["N", 0.6667, 0.8333, 0.4188], ["N", 0.5, 0.0, 0.4188], ["N", 0.6667, 0.3333, 0.4188], ["N", 0.8333, 0.6667, 0.4188], ["N", 0.8333, 0.1667, 0.4188], ["Ga", 0.0, 0.5, 0.377], ["Ga", 0.1667, 0.8333, 0.377], ["Ga", 0.0, 0.0, 0.377], ["Ga", 0.1667, 0.3333, 0.377], ["Ga", 0.3333, 0.6667, 0.377], ["Ga", 0.3333, 0.1667, 0.377], ["Ga", 0.5, 0.5, 0.377], ["Ga", 0.6667, 0.8333, 0.377], ["Ga", 0.5, 0.0, 0.377], ["Ga", 0.6667, 0.3333, 0.377], ["Ga", 0.8333, 0.6667, 0.377], ["Ga", 0.8333, 0.1667, 0.377], ["N", 0.1667, 0.6667, 0.3634], ["N", 0.3333, 1.0, 0.3634], ["N", 0.1667, 0.1667, 0.3634], ["N", 0.3333, 0.5, 0.3634], ["N", 0.5, 0.8333, 0.3634], ["N", 0.5, 0.3333, 0.3634], ["N", 0.6667, 0.6667, 0.3634], ["N", 0.8333, 1.0, 0.3634], ["N", 0.6667, 0.1667, 0.3634], ["N", 0.8333, 0.5, 0.3634], ["N", 0.0, 0.8333, 0.3634], ["N", 1.0, 0.3333, 0.3634], ["H", 0.3333, 1.0, 0.3416], ["H", 0.1667, 0.1667, 0.3416], ["H", 0.3333, 0.5, 0.3416], ["H", 0.5, 0.8333, 0.3416], ["H", 0.6667, 0.6667, 0.3416], ["H", 0.6667, 0.1667, 0.3416], ["H", 0.8333, 0.5, 0.3416], ["H", 0.0, 0.8333, 0.3416], ["H", 1.0, 0.3333, 0.3416], ["Ga", 0.9984, 0.5015, 0.0013], ["Ga", 0.1665, 0.838, 0.0009], ["Ga", 0.9958, 0.9971, 0.0007], ["Ga", 0.1687, 0.3387, 0.9997], ["Ga", 0.3341, 0.6688, 0.0047], ["Ga", 0.3277, 0.1754, 0.9986], ["Ga", 0.5103, 0.5038, 0.0013], ["Ga", 0.6645, 0.8356, 0.0018], ["Ga", 0.5016, 0.0051, 0.0013], ["Ga", 0.6576, 0.3269, 0.998], ["Ga", 0.8317, 0.6664, 0.9986], ["Ga", 0.8362, 0.1641, 0.9981], ["N", 0.1644, 0.6672, 0.0148], ["N", 0.3346, 0.008, 0.012], ["N", 0.1599, 0.169, 0.0141], ["N", 0.3409, 0.503, 0.0139], ["N", 0.4973, 0.8382, 0.0154], ["N", 0.4974, 0.3312, 0.0143], ["N", 0.6725, 0.6744, 0.0149], ["N", 0.8305, 0.9996, 0.0145], ["N", 0.6708, 0.1665, 0.0131], ["N", 0.827, 0.4944, 0.0121], ["N", 0.9988, 0.8329, 0.0145], ["N", 0.9978, 0.3346, 0.0133], ["Ga", 0.1654, 0.6667, 0.0562], ["Ga", 0.3336, 0.0018, 0.0549], ["Ga", 0.1657, 0.1668, 0.0553], ["Ga", 0.3346, 0.4991, 0.0557], ["Ga", 0.5007, 0.8348, 0.0566], ["Ga", 0.4998, 0.3323, 0.0553], ["Ga", 0.6683, 0.668, 0.0558], ["Ga", 0.8335, 0.0005, 0.0555], ["Ga", 0.6685, 0.1674, 0.0549], ["Ga", 0.8316, 0.4989, 0.0546], ["Ga", 0.9991, 0.8331, 0.0554], ["Ga", 0.9992, 0.3327, 0.055], ["N", 0.0, 0.5, 0.0691], ["N", 0.1667, 0.8333, 0.0691], ["N", 0.0, 0.0, 0.0691], ["N", 0.1667, 0.3333, 0.0691], ["N", 0.3333, 0.6667, 0.0691], ["N", 0.3333, 0.1667, 0.0691], ["N", 0.5, 0.5, 0.0691], ["N", 0.6667, 0.8333, 0.0691], ["N", 0.5, 0.0, 0.0691], ["N", 0.6667, 0.3333, 0.0691], ["N", 0.8333, 0.6667, 0.0691], ["N", 0.8333, 0.1667, 0.0691], ["Ga", 0.0, 0.5, 0.1108], ["Ga", 0.1667, 0.8333, 0.1108], ["Ga", 0.0, 0.0, 0.1108], ["Ga", 0.1667, 0.3333, 0.1108], ["Ga", 0.3333, 0.6667, 0.1108], ["Ga", 0.3333, 0.1667, 0.1108], ["Ga", 0.5, 0.5, 0.1108], ["Ga", 0.6667, 0.8333, 0.1108], ["Ga", 0.5, 0.0, 0.1108], ["Ga", 0.6667, 0.3333, 0.1108], ["Ga", 0.8333, 0.6667, 0.1108], ["Ga", 0.8333, 0.1667, 0.1108], ["N", 0.1667, 0.6667, 0.1245], ["N", 0.3333, 1.0, 0.1245], ["N", 0.1667, 0.1667, 0.1245], ["N", 0.3333, 0.5, 0.1245], ["N", 0.5, 0.8333, 0.1245], ["N", 0.5, 0.3333, 0.1245], ["N", 0.6667, 0.6667, 0.1245], ["N", 0.8333, 1.0, 0.1245], ["N", 0.6667, 0.1667, 0.1245], ["N", 0.8333, 0.5, 0.1245], ["N", 0.0, 0.8333, 0.1245], ["N", 1.0, 0.3333, 0.1245], ["Ga", 0.1667, 0.6667, 0.1663], ["Ga", 0.3333, 1.0, 0.1663], ["Ga", 0.1667, 0.1667, 0.1663], ["Ga", 0.3333, 0.5, 0.1663], ["Ga", 0.5, 0.8333, 0.1663], ["Ga", 0.5, 0.3333, 0.1663], ["Ga", 0.6667, 0.6667, 0.1663], ["Ga", 0.8333, 1.0, 0.1663], ["Ga", 0.6667, 0.1667, 0.1663], ["Ga", 0.8333, 0.5, 0.1663], ["Ga", 0.0, 0.8333, 0.1663], ["Ga", 1.0, 0.3333, 0.1663], ["N", 0.0, 0.5, 0.1799], ["N", 0.1667, 0.8333, 0.1799], ["N", 0.0, 0.0, 0.1799], ["N", 0.1667, 0.3333, 0.1799], ["N", 0.3333, 0.6667, 0.1799], ["N", 0.3333, 0.1667, 0.1799], ["N", 0.5, 0.5, 0.1799], ["N", 0.6667, 0.8333, 0.1799], ["N", 0.5, 0.0, 0.1799], ["N", 0.6667, 0.3333, 0.1799], ["N", 0.8333, 0.6667, 0.1799], ["N", 0.8333, 0.1667, 0.1799], ["Ga", 0.0, 0.5, 0.2217], ["Ga", 0.1667, 0.8333, 0.2217], ["Ga", 0.0, 0.0, 0.2217], ["Ga", 0.1667, 0.3333, 0.2217], ["Ga", 0.3333, 0.6667, 0.2217], ["Ga", 0.3333, 0.1667, 0.2217], ["Ga", 0.5, 0.5, 0.2217], ["Ga", 0.6667, 0.8333, 0.2217], ["Ga", 0.5, 0.0, 0.2217], ["Ga", 0.6667, 0.3333, 0.2217], ["Ga", 0.8333, 0.6667, 0.2217], ["Ga", 0.8333, 0.1667, 0.2217], ["N", 0.1667, 0.6667, 0.2354], ["N", 0.3333, 1.0, 0.2354], ["N", 0.1667, 0.1667, 0.2354], ["N", 0.3333, 0.5, 0.2354], ["N", 0.5, 0.8333, 0.2354], ["N", 0.5, 0.3333, 0.2354], ["N", 0.6667, 0.6667, 0.2354], ["N", 0.8333, 1.0, 0.2354], ["N", 0.6667, 0.1667, 0.2354], ["N", 0.8333, 0.5, 0.2354], ["N", 0.0, 0.8333, 0.2354], ["N", 1.0, 0.3333, 0.2354], ["H", 0.3333, 1.0, 0.2571], ["H", 0.1667, 0.1667, 0.2571], ["H", 0.3333, 0.5, 0.2571], ["H", 0.5, 0.8333, 0.2571], ["H", 0.6667, 0.6667, 0.2571], ["H", 0.6667, 0.1667, 0.2571], ["H", 0.8333, 0.5, 0.2571], ["H", 0.0, 0.8333, 0.2571], ["H", 1.0, 0.3333, 0.2571], ["Si", 0.6696, 0.5609, 0.6561], ["O", 0.2735, 0.8638, 0.746], ["O", 0.1361, 0.978, 0.9044], ["O", 0.1803, 0.0169, 0.8103], ["O", 0.6219, 0.2558, 0.7404], ["O", 0.3949, 0.9746, 0.8676], ["O", 0.8839, 0.821, 0.7199], ["O", 0.6088, 0.2516, 0.9621], ["O", 0.4429, 0.564, 0.9375], ["O", 0.534, 0.4269, 0.8587], ["O", 0.6054, 0.161, 0.9085], ["O", 0.409, 0.1524, 0.6377], ["Si", 0.7832, 0.8284, 0.8992], ["O", 0.1712, 0.4176, 0.9652], ["O", 0.4783, 0.1894, 0.8364], ["Si", 0.9283, 0.0718, 0.9419], ["Si", 0.043, 0.4776, 0.749], ["Nb", 0.5709, 0.1423, 0.8683], ["O", 0.1607, 0.5193, 0.6813], ["Si", 0.5926, 0.5637, 0.9369], ["O", 0.7476, 0.3214, 0.6341], ["O", 0.4154, 0.5465, 0.8834], ["O", 0.0321, 0.7069, 0.9138], ["O", 0.1999, 0.2277, 0.7814], ["O", 0.7113, 0.8971, 0.8221], ["Nb", 0.2311, 0.1485, 0.9256], ["O", 0.1968, 0.6169, 0.8324], ["Si", 0.7497, 0.9463, 0.7894], ["O", 0.7017, 0.3021, 0.7973], ["O", 0.2911, 0.2224, 0.9631], ["O", 0.4557, 0.7944, 0.8461], ["O", 0.6713, 0.2012, 0.6863], ["Si", 0.7251, 0.3622, 0.7645], ["Si", 0.1153, 0.2116, 0.6605], ["O", 0.1607, 0.8342, 0.962], ["O", 0.8572, 0.2378, 0.8331], ["Si", 0.088, 0.5159, 0.809], ["O", 0.6883, 0.6693, 0.6812], ["O", 0.0265, 0.1272, 0.826], ["O", 0.6734, 0.814, 0.8748], ["Si", 0.7549, 0.8048, 0.7004], ["O", 0.8064, 0.9496, 0.6827], ["O", 0.7515, 0.8463, 0.632], ["O", 0.652, 0.4234, 0.6728], ["Si", 0.1759, 0.1588, 0.8136], ["O", 0.5244, 0.4267, 0.8042], ["O", 0.8337, 0.9752, 0.9154], ["Si", 0.5612, 0.4966, 0.7729], ["O", 0.9575, 0.0732, 0.7371], ["O", 0.9729, 0.9808, 0.9623], ["O", 0.2221, 0.5618, 0.916], ["Si", 0.9545, 0.21, 0.8124], ["O", 0.8565, 0.1454, 0.9596], ["Nb", 0.2357, 0.9518, 0.7763], ["O", 0.3529, 0.1315, 0.7624], ["O", 0.7095, 0.7083, 0.9231], ["Si", 0.0523, 0.8244, 0.89], ["O", 0.3284, 0.6198, 0.6357], ["Si", 0.4586, 0.4246, 0.8876], ["Si", 0.0692, 0.2215, 0.7233], ["Si", 0.0413, 0.5598, 0.6905], ["O", 0.9363, 0.4946, 0.8187], ["O", 0.3719, 0.0909, 0.9312], ["O", 0.881, 0.6638, 0.9616], ["O", 0.8901, 0.4327, 0.6839], ["Si", 0.9354, 0.9227, 0.7473], ["O", 0.4397, 0.3937, 0.7513], ["Si", 0.3377, 0.1345, 0.669], ["O", 0.7966, 0.1068, 0.6378], ["O", 0.3031, 0.8744, 0.8061], ["O", 0.0764, 0.1819, 0.9268], ["O", 0.4308, 0.1669, 0.6977], ["Si", 0.5484, 0.7591, 0.7508], ["O", 0.0709, 0.588, 0.7242], ["Si", 0.7417, 0.3455, 0.6678], ["O", 0.2075, 0.9763, 0.6735], ["Si", 0.1878, 0.55, 0.9496], ["O", 0.0768, 0.3565, 0.7384], ["O", 0.3297, 0.7002, 0.9636], ["O", 0.6558, 0.0388, 0.8599], ["O", 0.0706, 0.9173, 0.7586], ["O", 0.8515, 0.1143, 0.787], ["O", 0.7053, 0.5001, 0.7641], ["Si", 0.7998, 0.3444, 0.8261], ["O", 0.0479, 0.5112, 0.6337], ["Nb", 0.2901, 0.813, 0.8431], ["O", 0.8093, 0.6222, 0.6368], ["O", 0.5045, 0.9819, 0.957], ["Si", 0.5614, 0.1583, 0.7121], ["O", 0.2162, 0.2228, 0.7261], ["O", 0.0063, 0.0653, 0.6422], ["O", 0.2641, 0.2297, 0.6668], ["Si", 0.3877, 0.6164, 0.9105], ["O", 0.9004, 0.8066, 0.8828], ["O", 0.4008, 0.7297, 0.7373], ["Si", 0.0271, 0.7029, 0.948], ["O", 0.6074, 0.5176, 0.9683], ["O", 0.1503, 0.3448, 0.6388], ["Si", 0.3026, 0.246, 0.7551], ["Si", 0.6231, 0.8816, 0.8507], ["O", 0.4649, 0.7877, 0.9154], ["O", 0.249, 0.8315, 0.6352], ["Si", 0.8271, 0.9891, 0.6496], ["Si", 0.1785, 0.5097, 0.6476], ["O", 0.2972, 0.2728, 0.8334], ["O", 0.0797, 0.3656, 0.8048], ["O", 0.0603, 0.7014, 0.6763], ["O", 0.7207, 0.328, 0.8559], ["O", 0.6124, 0.8208, 0.9641], ["Si", 0.5267, 0.1322, 0.9392], ["O", 0.0483, 0.5619, 0.9578], ["O", 0.6431, 0.7964, 0.7229], ["O", 0.8316, 0.8744, 0.7746], ["O", 0.1277, 0.5744, 0.7764], ["O", 0.8794, 0.3976, 0.7562], ["Si", 0.3758, 0.8502, 0.723], ["Si", 0.4631, 0.3255, 0.8317], ["O", 0.1272, 0.7974, 0.8627], ["O", 0.6063, 0.8943, 0.7717], ["O", 0.5173, 0.0016, 0.7223], ["O", 0.3199, 0.8231, 0.6904], ["O", 0.5301, 0.5152, 0.6376], ["Si", 0.4869, 0.8266, 0.9492], ["Si", 0.2102, 0.8331, 0.6683], ["O", 0.0399, 0.2208, 0.689], ["O", 0.3213, 0.277, 0.8958], ["O", 0.5672, 0.4472, 0.913], ["O", 0.5556, 0.6394, 0.7698]]}, "structure_after_r2scan": {"lattice_angstrom": [[9.567, 5.524, 0.0], [-9.567, 5.524, 0.0], [0.0, 0.0, 46.861]], "sites_fractional": [["Ga", 1.0, 0.4997, 0.5963], ["Ga", 0.1712, 0.8281, 0.5998], ["Ga", 0.0, 0.0018, 0.5984], ["Ga", 0.1662, 0.3329, 0.5969], ["Ga", 0.3318, 0.6618, 0.5983], ["Ga", 0.3449, 0.1653, 0.6016], ["Ga", 0.5027, 0.4991, 0.5993], ["Ga", 0.6739, 0.8313, 0.5963], ["Ga", 0.4997, 0.999, 0.5935], ["Ga", 0.6733, 0.3347, 0.5999], ["Ga", 0.828, 0.6612, 0.6001], ["Ga", 0.8281, 0.1625, 0.5997], ["N", 0.1699, 0.6663, 0.5833], ["N", 0.3328, 0.9978, 0.5845], ["N", 0.1736, 0.1661, 0.5878], ["N", 0.3346, 0.4952, 0.5844], ["N", 0.5021, 0.8311, 0.5862], ["N", 0.5043, 0.3311, 0.586], ["N", 0.6662, 0.6631, 0.5835], ["N", 0.8392, 0.0036, 0.5834], ["N", 0.6662, 0.1644, 0.5843], ["N", 0.8352, 0.5004, 0.5841], ["N", 0.0018, 0.8332, 0.5882], ["N", 0.9964, 0.3265, 0.5847], ["Ga", 0.1671, 0.6669, 0.5428], ["Ga", 0.3321, 1.0, 0.543], ["Ga", 0.1683, 0.1666, 0.5441], ["Ga", 0.3342, 0.4995, 0.5432], ["Ga", 0.4999, 0.832, 0.5431], ["Ga", 0.5009, 0.3332, 0.5443], ["Ga", 0.6666, 0.6652, 0.5429], ["Ga", 0.8346, 0.0014, 0.5427], ["Ga", 0.6678, 0.1679, 0.5428], ["Ga", 0.8332, 0.5002, 0.5433], ["Ga", 0.9996, 0.8324, 0.5446], ["Ga", 0.9989, 0.332, 0.5433], ["N", 0.0, 0.5, 0.5297], ["N", 0.1667, 0.8333, 0.5297], ["N", 0.0, 0.0, 0.5297], ["N", 0.1667, 0.3333, 0.5297], ["N", 0.3333, 0.6667, 0.5297], ["N", 0.3333, 0.1667, 0.5297], ["N", 0.5, 0.5, 0.5297], ["N", 0.6667, 0.8333, 0.5297], ["N", 0.5, 0.0, 0.5297], ["N", 0.6667, 0.3333, 0.5297], ["N", 0.8333, 0.6667, 0.5297], ["N", 0.8333, 0.1667, 0.5297], ["Ga", 0.0, 0.5, 0.4879], ["Ga", 0.1667, 0.8333, 0.4879], ["Ga", 0.0, 0.0, 0.4879], ["Ga", 0.1667, 0.3333, 0.4879], ["Ga", 0.3333, 0.6667, 0.4879], ["Ga", 0.3333, 0.1667, 0.4879], ["Ga", 0.5, 0.5, 0.4879], ["Ga", 0.6667, 0.8333, 0.4879], ["Ga", 0.5, 0.0, 0.4879], ["Ga", 0.6667, 0.3333, 0.4879], ["Ga", 0.8333, 0.6667, 0.4879], ["Ga", 0.8333, 0.1667, 0.4879], ["N", 0.1667, 0.6667, 0.4742], ["N", 0.3333, 1.0, 0.4742], ["N", 0.1667, 0.1667, 0.4742], ["N", 0.3333, 0.5, 0.4742], ["N", 0.5, 0.8333, 0.4742], ["N", 0.5, 0.3333, 0.4742], ["N", 0.6667, 0.6667, 0.4742], ["N", 0.8333, 1.0, 0.4742], ["N", 0.6667, 0.1667, 0.4742], ["N", 0.8333, 0.5, 0.4742], ["N", 0.0, 0.8333, 0.4742], ["N", 1.0, 0.3333, 0.4742], ["Ga", 0.1667, 0.6667, 0.4325], ["Ga", 0.3333, 1.0, 0.4325], ["Ga", 0.1667, 0.1667, 0.4325], ["Ga", 0.3333, 0.5, 0.4325], ["Ga", 0.5, 0.8333, 0.4325], ["Ga", 0.5, 0.3333, 0.4325], ["Ga", 0.6667, 0.6667, 0.4325], ["Ga", 0.8333, 1.0, 0.4325], ["Ga", 0.6667, 0.1667, 0.4325], ["Ga", 0.8333, 0.5, 0.4325], ["Ga", 0.0, 0.8333, 0.4325], ["Ga", 1.0, 0.3333, 0.4325], ["N", 0.0, 0.5, 0.4188], ["N", 0.1667, 0.8333, 0.4188], ["N", 0.0, 0.0, 0.4188], ["N", 0.1667, 0.3333, 0.4188], ["N", 0.3333, 0.6667, 0.4188], ["N", 0.3333, 0.1667, 0.4188], ["N", 0.5, 0.5, 0.4188], ["N", 0.6667, 0.8333, 0.4188], ["N", 0.5, 0.0, 0.4188], ["N", 0.6667, 0.3333, 0.4188], ["N", 0.8333, 0.6667, 0.4188], ["N", 0.8333, 0.1667, 0.4188], ["Ga", 0.0, 0.5, 0.377], ["Ga", 0.1667, 0.8333, 0.377], ["Ga", 0.0, 0.0, 0.377], ["Ga", 0.1667, 0.3333, 0.377], ["Ga", 0.3333, 0.6667, 0.377], ["Ga", 0.3333, 0.1667, 0.377], ["Ga", 0.5, 0.5, 0.377], ["Ga", 0.6667, 0.8333, 0.377], ["Ga", 0.5, 0.0, 0.377], ["Ga", 0.6667, 0.3333, 0.377], ["Ga", 0.8333, 0.6667, 0.377], ["Ga", 0.8333, 0.1667, 0.377], ["N", 0.1667, 0.6667, 0.3634], ["N", 0.3333, 1.0, 0.3634], ["N", 0.1667, 0.1667, 0.3634], ["N", 0.3333, 0.5, 0.3634], ["N", 0.5, 0.8333, 0.3634], ["N", 0.5, 0.3333, 0.3634], ["N", 0.6667, 0.6667, 0.3634], ["N", 0.8333, 1.0, 0.3634], ["N", 0.6667, 0.1667, 0.3634], ["N", 0.8333, 0.5, 0.3634], ["N", 0.0, 0.8333, 0.3634], ["N", 1.0, 0.3333, 0.3634], ["H", 0.3333, 1.0, 0.3416], ["H", 0.1667, 0.1667, 0.3416], ["H", 0.3333, 0.5, 0.3416], ["H", 0.5, 0.8333, 0.3416], ["H", 0.6667, 0.6667, 0.3416], ["H", 0.6667, 0.1667, 0.3416], ["H", 0.8333, 0.5, 0.3416], ["H", 0.0, 0.8333, 0.3416], ["H", 1.0, 0.3333, 0.3416], ["Ga", 0.9968, 0.5014, 0.0012], ["Ga", 0.1653, 0.8385, 0.0009], ["Ga", 0.9935, 0.9973, 0.0003], ["Ga", 0.1677, 0.3393, 0.9994], ["Ga", 0.3323, 0.6686, 0.0046], ["Ga", 0.3259, 0.1762, 0.9983], ["Ga", 0.5091, 0.5037, 0.0006], ["Ga", 0.6623, 0.8356, 0.0015], ["Ga", 0.4999, 0.0051, 0.0013], ["Ga", 0.6558, 0.3259, 0.9981], ["Ga", 0.8318, 0.6678, 0.9992], ["Ga", 0.8351, 0.1648, 0.9984], ["N", 0.1631, 0.6677, 0.0147], ["N", 0.3334, 0.0087, 0.0121], ["N", 0.1581, 0.1691, 0.0139], ["N", 0.3401, 0.5035, 0.0136], ["N", 0.4952, 0.8381, 0.0154], ["N", 0.4963, 0.332, 0.0141], ["N", 0.6709, 0.674, 0.0144], ["N", 0.8285, 0.9993, 0.0145], ["N", 0.6693, 0.1665, 0.0131], ["N", 0.8257, 0.4942, 0.0122], ["N", 0.9983, 0.8344, 0.0146], ["N", 0.9971, 0.3352, 0.0134], ["Ga", 0.1653, 0.6669, 0.0561], ["Ga", 0.3334, 0.002, 0.0548], ["Ga", 0.1652, 0.1668, 0.0551], ["Ga", 0.3345, 0.4992, 0.0555], ["Ga", 0.5004, 0.8348, 0.0565], ["Ga", 0.4994, 0.3326, 0.0552], ["Ga", 0.6679, 0.668, 0.0555], ["Ga", 0.8331, 0.0003, 0.0554], ["Ga", 0.6682, 0.1672, 0.0549], ["Ga", 0.8314, 0.4988, 0.0547], ["Ga", 0.9991, 0.8337, 0.0555], ["Ga", 0.9992, 0.3329, 0.055], ["N", 0.0, 0.5, 0.0691], ["N", 0.1667, 0.8333, 0.0691], ["N", 0.0, 0.0, 0.0691], ["N", 0.1667, 0.3333, 0.0691], ["N", 0.3333, 0.6667, 0.0691], ["N", 0.3333, 0.1667, 0.0691], ["N", 0.5, 0.5, 0.0691], ["N", 0.6667, 0.8333, 0.0691], ["N", 0.5, 0.0, 0.0691], ["N", 0.6667, 0.3333, 0.0691], ["N", 0.8333, 0.6667, 0.0691], ["N", 0.8333, 0.1667, 0.0691], ["Ga", 0.0, 0.5, 0.1108], ["Ga", 0.1667, 0.8333, 0.1108], ["Ga", 0.0, 0.0, 0.1108], ["Ga", 0.1667, 0.3333, 0.1108], ["Ga", 0.3333, 0.6667, 0.1108], ["Ga", 0.3333, 0.1667, 0.1108], ["Ga", 0.5, 0.5, 0.1108], ["Ga", 0.6667, 0.8333, 0.1108], ["Ga", 0.5, 0.0, 0.1108], ["Ga", 0.6667, 0.3333, 0.1108], ["Ga", 0.8333, 0.6667, 0.1108], ["Ga", 0.8333, 0.1667, 0.1108], ["N", 0.1667, 0.6667, 0.1245], ["N", 0.3333, 1.0, 0.1245], ["N", 0.1667, 0.1667, 0.1245], ["N", 0.3333, 0.5, 0.1245], ["N", 0.5, 0.8333, 0.1245], ["N", 0.5, 0.3333, 0.1245], ["N", 0.6667, 0.6667, 0.1245], ["N", 0.8333, 1.0, 0.1245], ["N", 0.6667, 0.1667, 0.1245], ["N", 0.8333, 0.5, 0.1245], ["N", 0.0, 0.8333, 0.1245], ["N", 1.0, 0.3333, 0.1245], ["Ga", 0.1667, 0.6667, 0.1663], ["Ga", 0.3333, 1.0, 0.1663], ["Ga", 0.1667, 0.1667, 0.1663], ["Ga", 0.3333, 0.5, 0.1663], ["Ga", 0.5, 0.8333, 0.1663], ["Ga", 0.5, 0.3333, 0.1663], ["Ga", 0.6667, 0.6667, 0.1663], ["Ga", 0.8333, 1.0, 0.1663], ["Ga", 0.6667, 0.1667, 0.1663], ["Ga", 0.8333, 0.5, 0.1663], ["Ga", 0.0, 0.8333, 0.1663], ["Ga", 1.0, 0.3333, 0.1663], ["N", 0.0, 0.5, 0.1799], ["N", 0.1667, 0.8333, 0.1799], ["N", 0.0, 0.0, 0.1799], ["N", 0.1667, 0.3333, 0.1799], ["N", 0.3333, 0.6667, 0.1799], ["N", 0.3333, 0.1667, 0.1799], ["N", 0.5, 0.5, 0.1799], ["N", 0.6667, 0.8333, 0.1799], ["N", 0.5, 0.0, 0.1799], ["N", 0.6667, 0.3333, 0.1799], ["N", 0.8333, 0.6667, 0.1799], ["N", 0.8333, 0.1667, 0.1799], ["Ga", 0.0, 0.5, 0.2217], ["Ga", 0.1667, 0.8333, 0.2217], ["Ga", 0.0, 0.0, 0.2217], ["Ga", 0.1667, 0.3333, 0.2217], ["Ga", 0.3333, 0.6667, 0.2217], ["Ga", 0.3333, 0.1667, 0.2217], ["Ga", 0.5, 0.5, 0.2217], ["Ga", 0.6667, 0.8333, 0.2217], ["Ga", 0.5, 0.0, 0.2217], ["Ga", 0.6667, 0.3333, 0.2217], ["Ga", 0.8333, 0.6667, 0.2217], ["Ga", 0.8333, 0.1667, 0.2217], ["N", 0.1667, 0.6667, 0.2354], ["N", 0.3333, 1.0, 0.2354], ["N", 0.1667, 0.1667, 0.2354], ["N", 0.3333, 0.5, 0.2354], ["N", 0.5, 0.8333, 0.2354], ["N", 0.5, 0.3333, 0.2354], ["N", 0.6667, 0.6667, 0.2354], ["N", 0.8333, 1.0, 0.2354], ["N", 0.6667, 0.1667, 0.2354], ["N", 0.8333, 0.5, 0.2354], ["N", 0.0, 0.8333, 0.2354], ["N", 1.0, 0.3333, 0.2354], ["H", 0.3333, 1.0, 0.2571], ["H", 0.1667, 0.1667, 0.2571], ["H", 0.3333, 0.5, 0.2571], ["H", 0.5, 0.8333, 0.2571], ["H", 0.6667, 0.6667, 0.2571], ["H", 0.6667, 0.1667, 0.2571], ["H", 0.8333, 0.5, 0.2571], ["H", 0.0, 0.8333, 0.2571], ["H", 1.0, 0.3333, 0.2571], ["Si", 0.6558, 0.5557, 0.6568], ["O", 0.245, 0.852, 0.7454], ["O", 0.1325, 0.984, 0.903], ["O", 0.1616, 0.014, 0.8095], ["O", 0.5976, 0.242, 0.7411], ["O", 0.3738, 0.965, 0.8679], ["O", 0.8554, 0.8096, 0.7201], ["O", 0.6002, 0.2502, 0.9622], ["O", 0.4365, 0.5657, 0.9356], ["O", 0.5172, 0.4308, 0.8556], ["O", 0.595, 0.1539, 0.9086], ["O", 0.3853, 0.1418, 0.6387], ["Si", 0.7743, 0.8356, 0.8993], ["O", 0.1669, 0.4211, 0.9652], ["O", 0.4524, 0.1816, 0.8374], ["Si", 0.9234, 0.0746, 0.9417], ["Si", 0.0187, 0.4673, 0.7492], ["Nb", 0.5469, 0.1334, 0.8687], ["O", 0.1472, 0.5169, 0.6813], ["Si", 0.5888, 0.5704, 0.9356], ["O", 0.721, 0.3136, 0.6353], ["O", 0.4056, 0.5516, 0.882], ["O", 0.0243, 0.7137, 0.914], ["O", 0.1875, 0.2299, 0.7814], ["O", 0.6838, 0.8843, 0.8218], ["Nb", 0.2284, 0.1525, 0.9249], ["O", 0.1722, 0.6069, 0.8323], ["Si", 0.72, 0.9342, 0.7891], ["O", 0.6763, 0.2907, 0.7976], ["O", 0.2855, 0.2217, 0.9629], ["O", 0.4332, 0.7831, 0.8473], ["O", 0.6481, 0.1921, 0.687], ["Si", 0.7014, 0.3505, 0.7648], ["Si", 0.0995, 0.2085, 0.6612], ["O", 0.154, 0.8356, 0.9622], ["O", 0.8339, 0.2296, 0.833], ["Si", 0.0622, 0.5065, 0.8088], ["O", 0.6636, 0.6665, 0.6802], ["O", 0.0017, 0.1176, 0.8239], ["O", 0.66, 0.8165, 0.8755], ["Si", 0.7304, 0.7994, 0.7002], ["O", 0.7894, 0.9456, 0.6826], ["O", 0.739, 0.8441, 0.6321], ["O", 0.6458, 0.4268, 0.6757], ["Si", 0.1549, 0.155, 0.8129], ["O", 0.4906, 0.405, 0.8017], ["O", 0.8266, 0.9841, 0.9149], ["Si", 0.5353, 0.4815, 0.771], ["O", 0.9288, 0.0639, 0.737], ["O", 0.9628, 0.9792, 0.962], ["O", 0.215, 0.5652, 0.9157], ["Si", 0.927, 0.1997, 0.8115], ["O", 0.8536, 0.149, 0.9599], ["Nb", 0.2089, 0.9404, 0.7761], ["O", 0.3271, 0.1184, 0.7615], ["O", 0.7071, 0.7208, 0.9244], ["Si", 0.0415, 0.8278, 0.8899], ["O", 0.3163, 0.6164, 0.6358], ["Si", 0.4548, 0.4341, 0.8858], ["Si", 0.0438, 0.2114, 0.7234], ["Si", 0.0218, 0.5492, 0.6904], ["O", 0.9112, 0.4856, 0.8188], ["O", 0.3643, 0.0899, 0.9311], ["O", 0.8741, 0.6634, 0.9619], ["O", 0.8756, 0.4151, 0.6835], ["Si", 0.9082, 0.9136, 0.7473], ["O", 0.4203, 0.38, 0.748], ["Si", 0.3142, 0.1239, 0.6698], ["O", 0.7868, 0.1054, 0.6371], ["O", 0.2806, 0.8663, 0.8062], ["O", 0.0729, 0.1837, 0.927], ["O", 0.408, 0.1563, 0.6983], ["Si", 0.521, 0.7464, 0.7499], ["O", 0.0458, 0.5765, 0.7241], ["Si", 0.7228, 0.3373, 0.669], ["O", 0.1815, 0.9666, 0.6744], ["Si", 0.1823, 0.5523, 0.9494], ["O", 0.0549, 0.3477, 0.7386], ["O", 0.3246, 0.7013, 0.9634], ["O", 0.6328, 0.0323, 0.8586], ["O", 0.0456, 0.9134, 0.7586], ["O", 0.8193, 0.1025, 0.7868], ["O", 0.6828, 0.489, 0.7637], ["Si", 0.7751, 0.3352, 0.8263], ["O", 0.035, 0.5056, 0.6336], ["Nb", 0.2683, 0.8028, 0.843], ["O", 0.7952, 0.6189, 0.6372], ["O", 0.4968, 0.9817, 0.9573], ["Si", 0.5377, 0.1466, 0.7128], ["O", 0.1875, 0.2069, 0.7262], ["O", 0.9937, 0.063, 0.6425], ["O", 0.246, 0.2238, 0.6682], ["Si", 0.38, 0.6206, 0.9095], ["O", 0.8913, 0.8138, 0.883], ["O", 0.3726, 0.7159, 0.7367], ["Si", 0.0205, 0.7044, 0.9481], ["O", 0.5946, 0.515, 0.9665], ["O", 0.1397, 0.3419, 0.6392], ["Si", 0.2813, 0.2354, 0.7543], ["Si", 0.6012, 0.8746, 0.8509], ["O", 0.4571, 0.7911, 0.9152], ["O", 0.2265, 0.8247, 0.6359], ["Si", 0.8151, 0.9869, 0.6496], ["Si", 0.1666, 0.5066, 0.6478], ["O", 0.2715, 0.265, 0.8343], ["O", 0.0515, 0.3556, 0.8038], ["O", 0.0357, 0.6894, 0.6765], ["O", 0.6955, 0.3188, 0.8559], ["O", 0.6051, 0.8219, 0.9642], ["Si", 0.5191, 0.1304, 0.9393], ["O", 0.0436, 0.5649, 0.9576], ["O", 0.6173, 0.7944, 0.722], ["O", 0.8025, 0.8635, 0.7742], ["O", 0.1018, 0.5667, 0.7764], ["O", 0.8555, 0.3852, 0.7566], ["Si", 0.3493, 0.8388, 0.7231], ["Si", 0.4371, 0.3163, 0.8311], ["O", 0.1078, 0.7931, 0.8621], ["O", 0.5748, 0.8775, 0.7719], ["O", 0.4921, 0.989, 0.7224], ["O", 0.2959, 0.8135, 0.6903], ["O", 0.5166, 0.5007, 0.6375], ["Si", 0.4803, 0.8275, 0.949], ["Si", 0.1851, 0.8236, 0.6688], ["O", 0.0186, 0.215, 0.6889], ["O", 0.3239, 0.2858, 0.8963], ["O", 0.5741, 0.4674, 0.9094], ["O", 0.5292, 0.624, 0.7676]]}, "definitions": "The barrier for holes is the channel's valence edge less the insulator's, and that for electrons is the insulator's conduction edge less the channel's. By our own rule, the glass's valence edge passes over one filled level for every 20 anions, which in oxides usually puts it 0.2 to 0.7 eV under the highest, and with nitrogen can put it further. Its conduction edge passes over up to as many empty levels that are spread over fewer than ten atoms.", "run_times": ["r²SCAN and HSE06 on the channel's crystal (4 atoms): 11 s on 16 vCPUs (Intel Xeon).", "melt, quench and vibrations of the glass with PET-MAD, 6 runs (113 atoms): 2,603 to 3,051 s each on 4 vCPUs (AMD EPYC).", "r²SCAN relaxation of the glass in the DFT code, 6 runs (113 atoms): 96 to 999 s each on 16 vCPUs (AMD EPYC, Intel Xeon).", "levels of the glass in the DFT code, once with HSE06 and twice with dielectric-dependent PBE0, 6 runs (113 atoms): 192 to 512 s each on 16 vCPUs (AMD EPYC, Intel Xeon).", "melt and quench of the insulator on the channel with PET-MAD, 10 runs (296 atoms): 634 to 1,875 s each on 16 vCPUs (AMD EPYC, Intel Xeon).", "r²SCAN relaxation of the stack in the DFT code, 10 runs (386 atoms): 375 to 1,312 s each on 16 vCPUs (AMD EPYC, Intel Xeon)."]}